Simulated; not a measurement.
{"property": "formation energy and charge levels of a defect in a 2D semiconductor or insulator", "host": "monolayer MoSe₂ (2H)", "formula": "MoSe2", "defect": "S on a site of Se beside a vacancy on a site of Se in the same plane of atoms", "symbol": "S_Se–v_Se", "series": ["Atoms on a site of Se, beside a vacancy on a site of Se in the same plane of atoms, in monolayer MoSe₂, with what is put in changing", "Monolayers with S on the site of an anion beside a vacancy on the site of an anion in the same plane of atoms, with the host changing"], "method": "Plane-wave PAW DFT in our DFT code, on a free-standing monolayer that repeats only in its plane, with no symmetry and no vibrations. r²SCAN+rVV10 made 76 rough relaxations in a cell of 48 sites at one k-point, from different sites, remade bonds, random moves and net spins, and from the lowest neutral shapes among 120 relaxations in a learned potential. The search had no starts from the learned potential PET-MAD. In 3,051 other cases its starts gave a neutral form over 0.1 eV (4% of a typical gap) below the other first starts' in 1.0%, and such a form of another defect in 2.4%. That test covered only neutral states. r²SCAN+rVV10 relaxed the lowest few at each charge in the main cell of 108 sites at Γ, and HSE06, which has no dispersion here, relaxed the lowest few of those, and each charge's shape at the next. r²SCAN+rVV10 also tried HSE06's lowest. rev-vdW-DF2 relaxed only r²SCAN+rVV10's lowest, or failing that HSE06's. Each of these three functionals has its own lattice, which is held. Forces were brought under 0.025 eV/Å. The charges from −2 to +2 were tried. The screened hybrid is a single point on HSE06's structure. It is r²SCAN with a share of exact exchange that follows the sheet's calculated screening, from 6% at short range to 100% at long range. Spin–orbit coupling is only in the values that name it, which are single points with any moment along the normal. Each listed charge's lowest state in the main cell was tested by our DFT code's search for lower electronic states. A charged cell is corrected to a lone defect by our own form of the dielectric-slab correction (after Komsa and others, Phys. Rev. X 4, 031044), with r²SCAN+rVV10's static polarisabilities and the far atoms' potentials.", "lab_check_and_known_error": "This kind missed its lab check for levels, sites and ionisation energies, and passed it for the type of doping. The levels were measured by tunnelling in Mo and W dichalcogenides on substrates, while these sheets are free, and are themselves uncertain by 0.1 to 0.35 eV. With spin–orbit shifts added, HSE06's one-electron levels missed 21 measured depths by 0.30 eV on average (14% of the gap, against a mark of 10%), mostly by being shallower, and ordered 87% of clearly different pairs rightly. Its charge transition levels missed 12 by 0.29 eV (15%), the screened hybrid's by 0.27 (14%), and both ordered only 55% rightly. HSE06 had the measured type of doping in 24 of 26 cases, and the site, shape or spin in 10 of 14, some of them measured on thicker crystals, and two hosts' ionisation energies missed by 3% on average. Before doubtful measurements were set aside those were 25 of 29, 10 of 15 and, for three hosts, 6%. No formation energy was checked against a measurement. In r²SCAN+rVV10, and mostly in Mo and W dichalcogenides, a cell about twice as large moved formation energies and levels by 0.02 eV on average (under 1% of the mean energy or gap), though a shallow carrier's can move by 0.2. In that functional VASP repeated 49 formation energies to 0.02 eV on average (0.7% of their mean size), and 99 levels to under 0.01 eV (0.3% of the gap). In 59 cases from across this kind, a search with three times the starts found an HSE06 state that was over 0.1 eV lower (4% of a typical gap) at 10 of 195 charges, by up to 0.85 eV, though at none in a Mo or W dichalcogenide.", "definitions": "A defect counts as named while its guests stay near their sites and no other atom leaves its own by most of a bond. Other defects of the same atoms, such as swaps, weren't searched in full. Charge transition levels are thermodynamic, between the lowest shapes and spins found at each charge, and include the weakly screened energy of charging a sheet in vacuum. Of the band gaps, only the screened hybrid's and G₀W₀'s have that energy too, so a level just beyond another method's edge (a negative depth) can be inside a free sheet's gap. The screened hybrid's depths can be a few tenths of an eV too large, as its gap is mostly wider than G₀W₀'s and lacks spin–orbit coupling. A substrate or a dielectric would narrow the gap, and make donors and acceptors shallower. A carrier spreads over the cell if its mean weight on the outer half of the atoms is over 60% of that on all. A charge that is only such a carrier isn't counted, and a method that doesn't hold a charge has no value for its levels. A defect that is positive at mid-gap acts as a donor, and one that is negative as an acceptor, while a neutral one may still be a deep trap. There two charges are given where a level lies within 0.1 eV, and a neutral defect's spread carrier counts as given up. The screening length is 2π times the in-plane polarisability. One-electron levels are Kohn–Sham eigenvalues above that method's valence band, aligned by the far atoms with no charge correction. They're among the ten bands on either side of the last filled one, less those that spread over the cell. Without spin or spin–orbit coupling each holds two electrons. HSE06's solid reservoirs have r²SCAN+rVV10's cells, which are scaled to its own minimum unless they hold layers, chains or molecules. In a limit that is rich in one of the host's elements, the monolayer sets the other's, and no further compound is considered. A method in which the monolayer is unstable against its elements has no such limits. Heights count from the bent sheet, and nearest atoms are in Å from the defect's middle, with z along the normal. Moments are Hirshfeld's. A small v is a vacancy.", "notes": ["S_Se–v_Se(-1) has opposed moments in HSE06, which favours them, so it may be a broken-symmetry stand-in for the true spin state. Its largest moment is 0.7 μB there, and 0.6 in r²SCAN+rVV10.", "At the charge +2, HSE06 didn't hold a further hole at the defect.", "In HSE06 the level to the charge -2 lies well inside the conduction band, and isn't listed.", "In the screened hybrid the charge +1 is stable over less than 0.15 eV, which is within the method's error."], "host_values": {"lattice_constants_Å": {"HSE06": [3.281], "r²SCAN+rVV10": [3.304], "rev-vdW-DF2": [3.304]}, "bonds_in_HSE06_Å": {"Mo–Se": [2.51]}, "band_gap_eV": {"HSE06": 1.98, "screened hybrid": 2.44, "r²SCAN+rVV10": 1.57, "rev-vdW-DF2": 1.49, "r²SCAN+rVV10 with spin–orbit coupling": 1.46, "G₀W₀ from r²SCAN, on HSE06's structure": 2.18}, "valence_band_from_the_vacuum_eV": {"HSE06": -5.72, "screened hybrid": -5.99, "r²SCAN+rVV10": -5.58, "rev-vdW-DF2": -5.53, "r²SCAN+rVV10 with spin–orbit coupling": -5.48}, "static_screening_length_in_r²SCAN+rVV10_Å": 49.5, "carriers_trapped_by_the_perfect_sheet": {"about": "In the same cells and methods, the sheet with no defect was searched for a pair of holes or of electrons that traps itself, from joined atoms and broken bonds, and in HSE06 for a single carrier, from a few distortions. A positive depth means that they are lower trapped than in the band, and a negative one that the state is metastable. No barrier to trapping was calculated, and none of this was checked against a measurement.", "states": [{"carriers": "an electron", "structure_in_HSE06": "No bond is made or broken. The largest moment is 0.53 μB, on Mo.", "transition": "(0/-1)", "below_the_conduction_band_eV": {"HSE06": -0.29, "screened hybrid": -0.07}}]}, "formation_energy_eV_per_formula_unit": {"HSE06": -2.31, "r²SCAN+rVV10": -2.05, "rev-vdW-DF2": -1.85}}, "formation_energy_when_neutral_eV": {"from α-S and solid Se (P3_121)": {"HSE06": 2.57, "r²SCAN+rVV10": 2.51, "rev-vdW-DF2": 2.25}, "on the two limits": "They are lower bounds, since a guest's own compounds with the host's elements may form first, which can raise them by several eV.", "Mo-rich, with S from α-S": {"HSE06": 0.26, "r²SCAN+rVV10": 0.46, "rev-vdW-DF2": 0.41}, "Se-rich, with S from α-S": {"HSE06": 2.57, "r²SCAN+rVV10": 2.51, "rev-vdW-DF2": 2.25}}, "energy_to_part_it_into_its_two_neutral_defects_eV": {"HSE06": -0.01, "r²SCAN+rVV10": 0.0, "rev-vdW-DF2": -0.01}, "charge_with_the_Fermi_level_at_mid_gap": {"HSE06": "0", "screened hybrid": "0", "r²SCAN+rVV10": "0", "rev-vdW-DF2": "0"}, "charges_stable_within_the_gap": {"HSE06": [0, -1], "screened hybrid": [1, 0, -1]}, "charge_transition_levels": [{"transition": "(+1/0)", "from_the_vacuum_eV": {"HSE06": -5.95, "screened hybrid": -5.96, "r²SCAN+rVV10": -5.93}, "above_the_valence_band_eV": {"HSE06": -0.23, "screened hybrid": 0.02, "r²SCAN+rVV10": -0.35}, "below_the_conduction_band_eV": {"HSE06": 2.2, "screened hybrid": 2.42, "r²SCAN+rVV10": 1.92}}, {"transition": "(0/-1)", "from_the_vacuum_eV": {"HSE06": -4.29, "screened hybrid": -4.26, "r²SCAN+rVV10": -4.27, "rev-vdW-DF2": -4.19, "r²SCAN+rVV10 with spin–orbit coupling": -4.26}, "above_the_valence_band_eV": {"HSE06": 1.43, "screened hybrid": 1.73, "r²SCAN+rVV10": 1.31, "rev-vdW-DF2": 1.35, "r²SCAN+rVV10 with spin–orbit coupling": 1.22}, "below_the_conduction_band_eV": {"HSE06": 0.55, "screened hybrid": 0.71, "r²SCAN+rVV10": 0.26, "rev-vdW-DF2": 0.15, "r²SCAN+rVV10 with spin–orbit coupling": 0.24}}], "agreement_of_the_methods": "HSE06, r²SCAN+rVV10 and rev-vdW-DF2 agree on the sign of the formation energy from the elements, and span 0.32 eV, or 12% of the largest. HSE06, screened hybrid, r²SCAN+rVV10 and rev-vdW-DF2 agree on its charge at mid-gap. From the vacuum, the 3 functionals' (+1/0) levels span 0.03 eV, or 2% of HSE06's gap. From the vacuum, the 4 functionals' (0/-1) levels span 0.10 eV, or 5% of HSE06's gap.", "states": [{"charge": 1, "method": "HSE06", "net_spin_μB": 1, "structure": "One S lies 0.19 Å inwards and 0.06 Å sideways from a site of Se, with 3 Mo at 2.37 (×2) and 2.39 Å. A site of Se is empty, and around it Mo–Mo is 3.25 (×2) and 3.28 Å, against 3.28 Å in the perfect sheet. The two sites are 3.28 Å apart, in one plane of atoms.", "largest_moments_μB": ["Mo 0.27", "Mo 0.26", "Mo 0.22"], "Bader_charges_e": ["S -0.72"], "one_electron_levels_in_the_gap_eV": {"HSE06": ["1.18 (×2): up, empty, 71% on Mo, 27% on Se", "0.40: down, empty, 72% on Mo, 26% on Se", "1.55 (×2): down, empty, 72% on Mo, 26% on Se"]}, "charge_correction_eV": 0.71, "nearest_atoms": ["S 0.80 -1.40 1.40", "Mo -0.78 -0.50 -0.12", "Mo 2.41 -0.48 -0.09", "Mo 0.84 -3.30 -0.05", "Mo -2.42 2.34 -0.10", "Mo 0.82 2.34 -0.11", "Se -2.37 -1.38 1.59", "Se 0.82 -1.46 -1.78", "Se 2.38 1.38 1.59", "Se 0.81 4.17 1.60", "Se -4.00 1.40 1.60", "Se -2.41 4.17 1.60", "Se 4.05 -1.42 1.60", "Se 2.46 -4.25 1.62", "Se -0.79 -4.25 1.62", "Se -0.81 1.40 -1.73"]}, {"charge": 0, "method": "HSE06", "net_spin_μB": 0, "structure": "One S lies 0.20 Å inwards and 0.11 Å sideways from a site of Se, with 3 Mo at 2.38 (×2) and 2.41 Å. A site of Se is empty, and around it Mo–Mo is 3.10, 3.12 and 3.14 Å, against 3.28 Å in the perfect sheet. The two sites are 3.29 Å apart, in one plane of atoms.", "Bader_charges_e": ["S -0.73"], "one_electron_levels_in_the_gap_eV": {"HSE06": ["1.61 (×2): empty, 72% on Mo, 26% on Se"], "r²SCAN+rVV10 with spin–orbit coupling": ["1.06 (×2): empty", "1.11 (×2): empty"]}, "nearest_atoms": ["S 0.79 -1.38 1.37", "Mo 2.42 -0.51 -0.11", "Mo -0.77 -0.44 -0.17", "Mo 0.83 -3.31 -0.06", "Mo -2.35 2.28 -0.14", "Mo 0.76 2.28 -0.15", "Se 2.34 1.35 1.56", "Se -2.34 -1.36 1.56", "Se -3.95 1.38 1.57", "Se 0.79 4.11 1.57", "Se -2.37 4.12 1.57", "Se 0.82 -1.47 -1.80", "Se 4.06 -1.44 1.59", "Se 2.46 -4.26 1.61", "Se -0.78 -4.25 1.62", "Se -0.80 1.38 -1.85"]}, {"charge": -1, "method": "HSE06", "net_spin_μB": 1, "structure": "One S lies 0.19 Å inwards and 0.07 Å sideways from a site of Se, with 3 Mo at 2.38 (×2) and 2.41 Å. A site of Se is empty, and around it Mo–Mo is 3.13, 3.15 and 3.30 Å, against 3.28 Å in the perfect sheet. The two sites are 3.28 Å apart, in one plane of atoms.", "largest_moments_μB": ["Mo 0.73", "Mo 0.70", "Mo -0.41", "Mo -0.14"], "Bader_charges_e": ["S -0.74"], "one_electron_levels_in_the_gap_eV": {"HSE06": ["0.66: up, filled, 71% on Mo, 26% on Se", "1.95: up, empty, 78% on Mo, 21% on Se", "0.14: down, filled, 72% on Mo, 27% on Se", "1.91: down, empty, 77% on Mo, 23% on Se"], "r²SCAN+rVV10 with spin–orbit coupling": ["0.09: filled", "0.76: filled", "1.41 (×2): empty"]}, "charge_correction_eV": 0.73, "nearest_atoms": ["S 0.81 -1.39 1.37", "Mo 2.43 -0.51 -0.11", "Mo -0.73 -0.50 -0.21", "Mo 0.84 -3.31 -0.08", "Mo 0.74 2.28 -0.15", "Mo -2.39 2.36 -0.18", "Se 2.33 1.35 1.56", "Se -2.34 -1.35 1.54", "Se 0.76 4.12 1.57", "Se -3.96 1.41 1.55", "Se -2.39 4.15 1.57", "Se 0.86 -1.48 -1.83", "Se 4.06 -1.44 1.59", "Se -0.79 -4.24 1.60", "Se 2.45 -4.25 1.60", "Se -0.82 1.38 -1.84"]}], "lowest_neutral_shapes_of_the_search": [{"method": "r²SCAN+rVV10, roughly, in the small cell", "above_the_lowest_eV": 0.0, "net_spin_μB": 0, "structure": "One S lies 0.19 Å inwards and 0.09 Å sideways from a site of Se, with 3 Mo at 2.40 (×2) and 2.43 Å. A site of Se is empty, and around it Mo–Mo is 3.15 (×2) and 3.18 Å, against 3.30 Å in the perfect sheet. The two sites are 3.30 Å apart, in one plane of atoms."}, {"method": "r²SCAN+rVV10, roughly, in the small cell", "above_the_lowest_eV": 2.11, "net_spin_μB": 0, "structure": "One Mo lies 0.08 Å along the normal and 1.31 Å sideways from a site of Mo, with 1 S at 2.40 Å, 6 Se at 2.52 (×3), 2.59, 2.72 and 2.78 Å and 3 Mo at 2.55 (×2) and 3.68 Å. One Se lies 0.30 Å along the normal and 1.27 Å sideways from a site of Mo, with 3 Mo at 2.38 (×2) and 2.59 Å. One S lies 0.19 Å inwards and 0.17 Å sideways from a site of Se, with 3 Mo at 2.40, 2.42 and 2.45 Å. A site of Se is empty, and around it Mo–Mo is 3.57 Å, against 3.30 Å in the perfect sheet. A site of Se is empty, and around it Mo–Mo is 3.57 Å, against 3.30 Å in the perfect sheet."}], "run_times": ["r²SCAN+rVV10 single point in our DFT code (48 atoms): 16 s on 4 vCPUs (AMD EPYC).", "r²SCAN+rVV10 rough relaxations of the search, up to eight in turn, in our DFT code, 20 runs (47 atoms): 33 to 1,498 s each on 4 vCPUs (AMD EPYC 9755).", "relaxations with a learned potential, and not DFT (47 atoms): 2 s on one shared H100.", "r²SCAN+rVV10 single point in our DFT code, 6 runs (107 to 108 atoms): 37 to 193 s each on 16 vCPUs (AMD EPYC, AMD EPYC 9755).", "r²SCAN+rVV10 relaxation in our DFT code, 9 runs (107 atoms): 81 to 398 s each on 16 vCPUs (AMD EPYC 9755, Intel Xeon 6975P-C).", "HSE06 single point in our DFT code (108 atoms): 18 s on one H200.", "HSE06 relaxation in our DFT code, 7 runs (107 atoms): 13 to 39 s each on one H100.", "HSE06 search for a lower electronic state in our DFT code, 4 runs (107 atoms): 44 to 58 s each on one H100.", "r²SCAN+rVV10 search for a lower electronic state in our DFT code, 5 runs (107 atoms): 384 to 2,273 s each on 16 vCPUs (AMD EPYC 9755, Intel Xeon 6975P-C).", "screened hybrid single point in our DFT code (108 atoms): 23 s on one H200.", "screened hybrid single point with a search for a lower electronic state in our DFT code, 4 runs (107 atoms): 43 to 135 s each on one H100.", "rev-vdW-DF2 single point in our DFT code (108 atoms): 30 s on 16 vCPUs (AMD EPYC).", "rev-vdW-DF2 relaxation with a search for a lower electronic state in our DFT code, 4 runs (107 atoms): 106 to 523 s each on 16 vCPUs (AMD EPYC 9755).", "r²SCAN+rVV10 spin–orbit single point in our DFT code (108 atoms): 14 s on one H200.", "r²SCAN+rVV10 spin–orbit single point with a search for a lower electronic state in our DFT code, 4 runs (107 atoms): 26 to 49 s each on one H100."]}